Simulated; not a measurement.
{"material": "Sc₃Si₅ on GaN(0001)", "family": "contacts to nitride semiconductors", "design": {"semiconductor": "GaN", "face": "(0001)", "contact": "Sc3Si5"}, "name": "Sc₃Si₅ on GaN(0001)", "semiconductor": "GaN", "semiconductor_face": "(0001)", "contact": "Sc3Si5", "contact_structure": "AlB₂ type with ordered vacancies", "contact_space_group": "P-62m", "spin": "none, so any magnetic order is left out", "terminating_element": null, "segregated_element": null, "method": "Periodic cells of alternating semiconductor and contact, each with two interfaces and its own orientation of the contact, which takes the strain. The learned potential PET-MAD chose each cell's endings and arrangement. Our DFT code then relaxed all but the semiconductor's middle in r²SCAN (PAW, 480 eV). A barrier joins r²SCAN's Fermi level to the bulk's HSE06 band edges through the electrostatic potential in that middle, with spin–orbit coupling in the valence edge. It is the named face's, and the interface energy is the mean of that face's and the opposite one's. The interface energy is against the bulk semiconductor and the strained contact, whose strain energy is the learned potential's, at the chemical potentials given, which are in the middle of any range that is left free, and against the pure element for any added atoms. That with no reservoir has each cell at the potentials that favour it least, of those that the two crystals allow. A relaxation has settled once its forces are under 0.12 eV/Å and the next step promises under 0.03 eV, or once they are under 0.35 eV/Å and two steps have gained under 0.03 eV.", "check_against_measurements": {"summary": "This method failed its comparison with measurements on such contacts. Against published electron barriers of 13 contacts on GaN and AlN, it was 1.16 eV off (root mean square), though studies of n-type and p-type layers differ by more than that among themselves. Within one study, the difference between two contacts was 1.00 eV off, which is worse than the 0.42 eV of predicting none. AlGaN₂, BN, most compounds and interface energies are unchecked. That comparison came before the search was made to favour stoichiometric faces, and a rerun of most of its cases was still worse than predicting none. The calculated gaps of GaN and AlN are 3.15 and 5.61 eV, against a measured 3.43 (Liu et al., MRS Proceedings) and 6.02 (Physical Review B 82, 075208, 2010). So these values are this method's, and aren't known to be a real contact's.", "properties": {}}, "notes": ["on this polar face the barrier is rough, as the potential's slope in the semiconductor's middle is followed in a straight line to the face", "every interface is clean and at 0 K; the search lets the outer 3 to 4 Å of each crystal mix, which for a reactive metal can take up most or all of the contact, as that may be only 11 Å thick", "the search is short and can miss the lowest arrangement, and the barriers have no image lowering or band bending", "the k-mesh is shifted to leave out the zone's centre, so states at a band's very edge aren't sampled; a negative barrier means that the Fermi level lies in the band, and its size is rough", "VASP supplied the band edges' small steps from the k-mesh to the true extrema, and the spin–orbit shift", "in choosing the cells, any more or less N than a stoichiometric face has was priced at whichever end of the semiconductor's range of chemical potentials favours it least", "the search could add or remove outer atoms, so the element that meets the contact needn't be the one that usually ends this face"], "caution": "Some of these results are doubtful; see the notes after them.", "electron_barrier_eV": 0.51, "hole_barrier_eV": 2.64, "hse06_band_gap_eV": 3.15, "interface_energy_J_per_m2": -0.37, "interface_energy_with_no_reservoir_J_per_m2": 1.24, "values_are": "means over the cells", "cells_without_a_result": 0, "barrier_standard_error_eV": 0.27, "barrier_standard_error_is": "from the 0.27 eV by which such a contact's cells usually scatter", "chemical_potentials_against_the_elements_eV": {"Ga": -0.65, "N": -0.65, "Sc": -0.86, "Si": -0.51}, "cells": [{"contact_face": "(0001)", "contact_strains_percent": [1.2, 1.2], "area_angstrom2": 35.2, "formula": "Ga33N36Sc15Si15", "electron_barrier_eV": 0.51, "hole_barrier_eV": 2.64, "interface_energy_J_per_m2": -0.37, "rough_electron_barrier_at_the_opposite_face_eV": 0.09, "depth_of_the_deepest_atom_whose_bonding_differs_from_the_bulks_angstrom": 5.2, "k_mesh": [6, 6, 1], "largest_force_eV_per_angstrom": 0.072, "relaxation_settled": true, "thickest_mixed_layer_angstrom": 1.3, "contact_atoms": 30, "contact_atoms_over_3.6_angstrom_from_the_semiconductors": 17, "structure_from_the_learned_potential": {"lattice_angstrom": [[6.377, 0.0, 0.0], [-3.188, 5.523, 0.0], [1.081, 0.649, 37.55]], "species": ["Si", "Si", "Si", "Si", "Si", "Sc", "Sc", "Sc", "N", "N", "N", "N", "Ga", "Ga", "Sc", "Ga", "N", "N", "N", "N", "Ga", "Ga", "Ga", "Ga", "N", "N", "N", "N", "Ga", "Ga", "Ga", "Ga", "N", "N", "N", "N", "Ga", "Ga", "Ga", "Ga", "N", "N", "N", "N", "Ga", "Ga", "Ga", "Ga", "N", "N", "N", "N", "Ga", "Ga", "Ga", "Ga", "N", "N", "N", "N", "Ga", "Ga", "Ga", "Ga", "Ga", "N", "N", "Ga", "Ga", "Ga", "N", "N", "Sc", "Ga", "Ga", "N", "N", "N", "N", "Sc", "Sc", "Sc", "Sc", "Si", "Si", "Si", "Si", "Si", "Sc", "Sc", "Sc", "Si", "Si", "Si", "Si", "Si", "Sc", "Sc", "Sc"], "cartesian_positions_angstrom": [[1.439, 2.686, -14.588], [-1.726, 4.523, -14.497], [-0.944, 2.191, -14.45], [3.05, 0.847, -14.414], [2.209, 4.981, -14.395], [3.398, 3.016, -12.659], [0.74, 0.858, -12.623], [0.166, 4.072, -12.474], [1.532, 2.782, -11.07], [-1.602, 2.827, -10.903], [-0.003, 5.367, -10.803], [0.037, 0.044, -10.749], [1.653, 4.616, -10.104], [-0.063, 1.902, -10.089], [3.148, 1.763, -10.074], [-1.613, 4.589, -10.038], [1.611, 4.59, -8.163], [-0.001, 1.869, -8.161], [-1.593, 4.598, -8.112], [3.187, 1.832, -8.03], [0.004, 0.012, -7.476], [0.011, 5.501, -7.44], [1.594, 2.768, -7.438], [4.78, 2.766, -7.428], [-0.001, 0.006, -5.536], [4.789, 2.764, -5.504], [0.005, 5.512, -5.511], [1.588, 2.766, -5.511], [1.6, 4.604, -4.856], [3.189, 1.838, -4.866], [-1.595, 4.606, -4.859], [0.001, 1.842, -4.855], [1.594, 4.602, -2.917], [3.188, 1.841, -2.917], [-1.594, 4.602, -2.917], [0.0, 1.841, -2.917], [0.0, 0.0, -2.277], [4.783, 2.761, -2.277], [0.0, 5.522, -2.277], [1.594, 2.761, -2.277], [0.0, 0.0, -0.32], [4.783, 2.761, -0.32], [0.0, 5.522, -0.32], [1.594, 2.761, -0.32], [1.594, 4.602, 0.32], [3.188, 1.841, 0.32], [-1.594, 4.602, 0.32], [0.0, 1.841, 0.32], [1.594, 4.602, 2.277], [3.188, 1.841, 2.277], [-1.594, 4.602, 2.277], [0.0, 1.841, 2.277], [0.0, 0.0, 2.917], [4.783, 2.761, 2.917], [0.0, 5.522, 2.917], [1.594, 2.761, 2.917], [0.043, -0.019, 4.922], [4.748, 2.688, 4.825], [-0.002, 5.535, 4.913], [1.591, 2.828, 4.956], [1.599, 4.697, 5.642], [3.15, 1.837, 5.598], [-1.54, 4.528, 5.607], [0.004, 1.844, 5.212], [-1.565, 3.349, 7.708], [3.166, 2.075, 7.567], [1.678, 4.922, 7.631], [0.035, 0.369, 8.455], [3.344, 0.394, 8.516], [1.737, 3.11, 8.434], [-0.068, 2.277, 8.516], [-1.609, 4.894, 9.005], [-0.707, 3.63, 10.498], [3.995, 0.687, 10.882], [2.336, 3.494, 10.85], [4.036, 2.607, 11.74], [2.367, 5.303, 11.918], [-0.641, 5.309, 11.998], [0.855, 2.724, 11.99], [5.681, 1.67, 12.917], [4.042, 4.461, 12.983], [2.314, 1.616, 13.138], [0.88, 4.476, 13.238], [2.586, 3.416, 15.244], [3.303, 5.827, 15.278], [4.102, 1.468, 15.283], [-0.739, 5.192, 15.357], [0.13, 2.902, 15.367], [1.372, 5.016, 17.258], [1.669, 1.525, 17.276], [4.552, 3.484, 17.301], [3.35, 5.605, 19.168], [4.092, 1.496, 19.187], [2.525, 3.34, 19.218], [0.157, 2.906, 19.193], [-0.652, 5.179, 19.212], [1.411, 5.1, 21.124], [1.578, 1.479, 21.127], [4.606, 3.443, 21.126]]}, "structure_relaxed_in_r2scan": {"lattice_angstrom": [[6.377, 0.0, 0.0], [-3.188, 5.523, 0.0], [0.803, 0.681, 37.558]], "species": ["Si", "Si", "Si", "Si", "Si", "Sc", "Sc", "Sc", "N", "N", "N", "N", "Ga", "Ga", "Sc", "Ga", "N", "N", "N", "N", "Ga", "Ga", "Ga", "Ga", "N", "N", "N", "N", "Ga", "Ga", "Ga", "Ga", "N", "N", "N", "N", "Ga", "Ga", "Ga", "Ga", "N", "N", "N", "N", "Ga", "Ga", "Ga", "Ga", "N", "N", "N", "N", "Ga", "Ga", "Ga", "Ga", "N", "N", "N", "N", "Ga", "Ga", "Ga", "Ga", "Ga", "N", "N", "Ga", "Ga", "Ga", "N", "N", "Sc", "Ga", "Ga", "N", "N", "N", "N", "Sc", "Sc", "Sc", "Sc", "Si", "Si", "Si", "Si", "Si", "Sc", "Sc", "Sc", "Si", "Si", "Si", "Si", "Si", "Sc", "Sc", "Sc"], "cartesian_positions_angstrom": [[1.466, 2.682, -14.575], [-1.731, 4.565, -14.507], [-0.93, 2.252, -14.464], [3.074, 0.845, -14.439], [2.209, 4.977, -14.444], [3.398, 3.01, -12.698], [0.686, 0.862, -12.682], [0.205, 4.156, -12.568], [1.509, 2.793, -11.049], [-1.659, 2.809, -10.841], [-0.005, 5.362, -10.781], [0.029, 0.054, -10.734], [1.644, 4.608, -10.117], [-0.082, 1.914, -10.114], [3.101, 1.752, -10.087], [-1.624, 4.584, -10.062], [1.609, 4.589, -8.141], [-0.006, 1.87, -8.145], [-1.598, 4.599, -8.099], [3.18, 1.828, -8.02], [0.001, 0.014, -7.49], [0.007, 5.498, -7.453], [1.588, 2.767, -7.444], [4.774, 2.766, -7.445], [-0.004, 0.008, -5.528], [4.782, 2.764, -5.498], [0.001, 5.513, -5.503], [1.585, 2.766, -5.5], [1.596, 4.606, -4.864], [3.185, 1.838, -4.875], [-1.6, 4.606, -4.869], [-0.005, 1.843, -4.863], [1.594, 4.602, -2.917], [3.188, 1.841, -2.917], [-1.594, 4.602, -2.917], [0.0, 1.841, -2.917], [0.0, 0.0, -2.277], [4.783, 2.761, -2.277], [0.0, 5.522, -2.277], [1.594, 2.761, -2.277], [0.0, 0.0, -0.32], [4.783, 2.761, -0.32], [0.0, 5.522, -0.32], [1.594, 2.761, -0.32], [1.594, 4.602, 0.32], [3.188, 1.841, 0.32], [-1.594, 4.602, 0.32], [0.0, 1.841, 0.32], [1.594, 4.602, 2.277], [3.188, 1.841, 2.277], [-1.594, 4.602, 2.277], [0.0, 1.841, 2.277], [0.0, 0.0, 2.917], [4.783, 2.761, 2.917], [0.0, 5.522, 2.917], [1.594, 2.761, 2.917], [0.012, 0.019, 4.886], [4.784, 2.682, 4.819], [-0.023, 5.522, 4.885], [1.606, 2.81, 4.897], [1.588, 4.663, 5.552], [3.171, 1.835, 5.532], [-1.601, 4.541, 5.536], [0.036, 1.867, 5.502], [-1.553, 3.237, 7.61], [3.24, 2.007, 7.514], [1.674, 4.807, 7.536], [0.166, 0.139, 8.029], [3.419, 0.313, 8.483], [1.709, 2.981, 8.285], [0.095, 2.021, 7.561], [-1.532, 4.78, 8.895], [-1.009, 3.776, 10.698], [3.781, 0.68, 10.892], [2.047, 3.424, 10.847], [3.796, 2.592, 11.682], [2.138, 5.269, 11.893], [-0.868, 5.321, 12.007], [0.566, 2.735, 11.972], [5.432, 1.639, 12.886], [3.763, 4.449, 13.104], [2.042, 1.623, 13.197], [0.631, 4.492, 13.295], [2.273, 3.433, 15.286], [3.026, 5.795, 15.329], [3.844, 1.501, 15.302], [-0.991, 5.224, 15.368], [-0.17, 2.903, 15.4], [1.071, 5.042, 17.29], [1.388, 1.571, 17.301], [4.285, 3.544, 17.326], [3.044, 5.677, 19.2], [3.834, 1.534, 19.206], [2.277, 3.387, 19.229], [-0.112, 2.973, 19.213], [-0.955, 5.246, 19.237], [1.092, 5.07, 21.148], [1.322, 1.546, 21.16], [4.327, 3.504, 21.162]]}}], "notes_on_the_results": {"notes": ["in cell 1 one or more of the contact's atoms have at least four N neighbours, as in their nitride, which the mixed layer's thickness can miss; the barrier is that of this reacted interface", "in cell 1 the two interfaces together hold much more N than the semiconductor's formula gives, as the search could add and remove atoms; a real contact with less N to draw on could have another barrier", "a negative interface energy may mean that the two crystals gain by reacting, or may come from where a free chemical potential was put in its range. The barrier is that of the arrangements found, and another search could give a different one", "the search could add or remove atoms at the chemical potentials given, as if from a reservoir, and the interface energy includes what that gained; had the two crystals been their only source, with pure elements left over, the same cells would give 1.24 J/m², or less if those elements reacted in turn"]}, "run_times": ["structure search with the learned potential PET-MAD (99 atoms): 510 s on 16 vCPUs (AMD EPYC).", "r²SCAN relaxation in our DFT code (99 atoms): 146 s on 16 vCPUs (Intel Xeon).", "r²SCAN single point in our DFT code (99 atoms): 458 s on 16 vCPUs (Intel Xeon)."]}